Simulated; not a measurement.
{"formula": "Hf5PdSn3", "space_group": "P6_3/mcm", "property": "Mössbauer parameters", "of": {"nucleus": "119Sn"}, "method": {"name": "r²SCAN", "program": "dft", "known_error": "In our tests its isomer shifts missed 27 measured ones by 0.12 mm/s on average, and its splittings were typically a quarter off, and too large for tin(II)."}, "notes": ["The parameters are for atoms at rest. Velocities are for the γ ray of 23.87 keV. The splitting has the sign of eQVzz, for the excited level's tabulated quadrupole moment Q of −132 mb (Stone, IAEA, INDC(NDS)-0833, 2021).", "The isomer shift is against CaSnO₃ or SnO₂, from the density at the nucleus by a straight line that is fitted to the measured shifts of 27 sites. How well it ranks similar crystals hasn't been tested.", "Spin–orbit coupling is left out, which can move the gradients at and beside Hf and Sn. In our tests it moved some heavy elements' by next to nothing, and Bi's in Bi₂Se₃ by over half."], "structure": {"cell": {"a": 8.623, "c": 5.808}, "sites": [["Hf", "4d", "1/3", "2/3", 0], ["Hf", "6g", 0.272, 0, 0.25], ["Pd", "2b", 0, 0, 0], ["Sn", "6g", 0.6143, 0, 0.25]], "relaxed_in": "r²SCAN", "starting_structure": "a calculated one from the Open Quantum Materials Database"}, "values": {"sites": {"Sn": {"isomer_shift_mm_per_s": 1.62, "quadrupole_splitting_mm_per_s": -0.55, "Vzz_1e21_V_per_m2": 6.6, "asymmetry": 0.25, "Vzz_axis": "along c"}}}, "ground_state": {"method": "r²SCAN", "program": "dft", "energy_above_hull_meV_per_atom": 42, "magnetic_order": "none"}, "notes_on_the_results": {"notes": ["By Löwdin's projections, Sn's valence shell holds 1.28 s and 3.13 p electrons, of which the p orbital along the axis of Vzz holds 0.99 electrons, and the two across it 1.07 each on average. These counts move charge from anions to cations, so they compare only between sites with like neighbours, and to about 0.03 electron. In our tests an imbalance of under 0.2 electron followed the gradient poorly. In a few test crystals an s electron was worth about +3.6 mm/s of shift, and a p electron −0.4."]}, "run_times": {"this_property": ["r²SCAN single point with electric field gradients, 2 runs (18 atoms): 23 s (324 k-points) and 37 s (704 k-points) on 16 vCPUs (Intel Xeon).", "r²SCAN single point (18 atoms, 324 k-points): 32 s on 16 vCPUs (Intel Xeon).", "Together these used 25 vCPU-minutes."]}}